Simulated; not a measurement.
{"series": "CHC(C)O* → CCO* + CH* on Rh(211)", "what_changes": "the layer that covers the face", "about": "These values are gathered from the members' own records, and the series may have further members that aren't given here. A pair of members is compared in the methods that have both. The methods disagree on it if two put it in opposite orders, each by more than any stated margin, and it's otherwise too close to tell if one is within that margin. Signs are counted likewise. A percentage is null where the mean size is within the margin. Agreement between methods doesn't show that they're right.", "quantities": [{"quantity": "the top above the reactants, in eV", "methods_and_checks": ["Plane-wave PAW DFT. rev-vdW-DF2 made the structures and vibrations, from starts that learned potentials proposed, and r²SCAN+rVV10, optB88-vdW and RPBE are single points on those structures. optB88-vdW is close kin to rev-vdW-DF2, so their agreement shows little. RPBE has no dispersion, so it binds large fragments too weakly, to the slab and to each other. A star marks what is adsorbed. Energies are electronic, with no zero-point energy unless they say so. PET-MAD ran with D3 dispersion. A covered cell keeps its whole layer, and no barrier to getting through that is counted. Against 15 barriers of small molecules on Ru, Rh, Ir and NiAl, derived from measurements (three are those of functionals that match molecular beams, one of them RPBE), the mean absolute error was 0.41 eV (46% of the mean size) in rev-vdW-DF2, 0.50 (55%) in r²SCAN+rVV10, 0.35 (39%) in optB88-vdW and 0.16 (18%) in RPBE. On average rev-vdW-DF2 put the 7 from the gas 0.56 eV (77%) too low, the 5 splittings on the surface 0.29 eV (31%) too low and the 3 recombinations 0.28 eV (22%) too high. In rev-vdW-DF2, 29 differences between them of over 0.2 eV (0.87 on average) were 58% off, and 86% had the right sign. So rev-vdW-DF2 missed our pass mark (0.2 eV and 25%, with differences under 50% off and 85% right in sign). RPBE met it. Trends between faces are barely tested. No measured case had a halogen, a precursor or a large ligand, or was on Mo or a silicide. That check is of clean faces. Among spectators only two values were checked, water's binding among O on Ru and CO's barrier to burning among O on Rh (with 0.44 of a layer, against the measured 0.5), and the mean absolute error was 0.18 eV (20% of the mean size) in rev-vdW-DF2, 0.33 (37%) in r²SCAN+rVV10, 0.18 (21%) in optB88-vdW and 0.27 (30%) in RPBE. These are too few for a pass."], "members": [{"member": "none", "rev-vdW-DF2": 0.91, "r²SCAN+rVV10": 0.96, "optB88-vdW": 1.03, "RPBE": 1.11}, {"member": "O*, 18 in the cell, or 16.9 a nm²", "note": "Its own record lists doubts. ", "rev-vdW-DF2": 0.89, "r²SCAN+rVV10": 0.87, "optB88-vdW": 0.72, "RPBE": 1.02}], "agreement": {"margin": 0.05, "all methods but RPBE": {"on_each_member's_sign": {"agree": 2, "disagree": 0}, "on_each_pair's_order": {"agree": 0, "disagree": 0, "too_close_to_tell": 1}}, "all methods": {"on_each_member's_sign": {"agree": 2, "disagree": 0}, "on_each_pair's_order": {"agree": 0, "disagree": 0, "too_close_to_tell": 1}}, "r²SCAN+rVV10 against rev-vdW-DF2": {"on_each_member's_sign": {"agree": 2, "disagree": 0}, "on_each_pair's_order": {"agree": 0, "disagree": 0, "too_close_to_tell": 1}, "mean_difference": 0.015, "mean_absolute_difference_as_percent_of_the_mean_size": 3.9, "mean_absolute_difference_in_changes_between_members_as_percent_of_their_mean_size": null}, "optB88-vdW against rev-vdW-DF2": {"on_each_member's_sign": {"agree": 2, "disagree": 0}, "on_each_pair's_order": {"agree": 0, "disagree": 0, "too_close_to_tell": 1}, "mean_difference": -0.025, "mean_absolute_difference_as_percent_of_the_mean_size": 16.1, "mean_absolute_difference_in_changes_between_members_as_percent_of_their_mean_size": null}, "RPBE against rev-vdW-DF2": {"on_each_member's_sign": {"agree": 2, "disagree": 0}, "on_each_pair's_order": {"agree": 0, "disagree": 0, "too_close_to_tell": 1}, "mean_difference": 0.165, "mean_absolute_difference_as_percent_of_the_mean_size": 18.3, "mean_absolute_difference_in_changes_between_members_as_percent_of_their_mean_size": null}}}]}